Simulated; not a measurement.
{"formula": "CuAlCl4", "space_group": "P-42c", "property": "large polarons", "method": {"name": "r²SCAN, by Fröhlich's model and Feynman's solution of it, from the band masses, the Born charges and the vibrations at Γ", "program": "dft", "known_error": "In our tests on six simple semiconductors and halides, the electrons' coupling lay within 20% of the value that follows from measurements in five (listed by Devreese, arXiv:cond-mat/0004497) and was half of it in CuCl (whose measured phonon we took from memory), and holes, edges of d or f bands and compounds of Pb, Bi or Po weren't tested."}, "notes": ["Masses are in electron masses, at the polar phonons' energy from each band edge, and α is the Fröhlich coupling. The model leaves out short-range forces, which can trap a carrier whatever its α.", "The remaining notes are on the crystal's structure and ground state.", "r²SCAN puts Cu's and Ag's filled d levels too high, so such a compound's gap is typically 1 to 2 eV too narrow, and can close."], "values": {"electron_frohlich_coupling": 1.96, "electron_polaron_binding_meV": 51, "electron_polaron_mass_m_e": 0.6, "hole_frohlich_coupling": 5.96, "hole_polaron_binding_meV": null, "hole_polaron_mass_m_e": null, "mean_longitudinal_polar_phonon_meV": 26}, "structure": {"cell": {"a": 5.432, "c": 10.016}, "sites": [["Cu", "2e", 0, 0, 0], ["Al", "2b", 0.5, 0, 0.25], ["Cl", "8n", 0.2329, 0.2711, 0.6278]], "relaxed_in": "r²SCAN", "starting_structure": "a calculated one from the Materials Project"}, "ground_state": {"method": "r²SCAN", "program": "dft", "energy_above_hull_meV_per_atom": 0, "magnetic_order": "none"}, "notes_on_the_results": {"notes": ["ε∞ is 2.91 and ε₀ is 4.51, and 1/ε∞ − 1/ε₀, as a mean over directions, is 0.120. The longitudinal polar modes that screen most lie between 8 and 63 meV. One mean stands for them only roughly.", "Electrons, at Γ: the conductivity mass is 0.41, and α uses ⟨√m⟩² = 0.41. Summed over the polar modes, α is 1.96, and with a mean phonon of 26 meV the length √(ħ/2mω) is 19.0 Å. The polaron is bound by 51.4 meV, and its mass is 0.60.", "Holes, at M: the conductivity mass is 3.6, and α uses ⟨√m⟩² = 4.1. Summed over the polar modes, α is 5.96, and with a mean phonon of 26 meV the length √(ħ/2mω) is 6.0 Å. The polaron is bound by 172 meV, and its mass is 82. With the band's anisotropy, the coupling is taken to add to the polaron's mass as α = 7.59 would in a round band. By direction and band, the masses run from about 1.7 to 6.8 or more, so one mass stands for them only roughly. The polaron's binding and mass count as no value, since so strongly coupled a carrier may well trap itself and hop, which a large polaron's model doesn't describe."]}, "run_times": {"this_property": ["r²SCAN DFPT Γ-point phonons, permittivity and Born charges with their ground state (12 atoms, 36 k-points, further k-points of its own for the field's response): 62 s on 4 vCPUs (Intel Xeon 6975P-C).", "r²SCAN single point with band energies, 2 runs (12 atoms, 36 k-points, bands at 49 k-points): 17 to 37 s each on 4 vCPUs.", "Together these used 7.7 vCPU-minutes."]}}